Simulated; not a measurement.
{"formula": "BaV2F6", "space_group": "P-31m", "property": "electric field gradients and quadrupole couplings", "method": {"name": "r²SCAN+U (U = 1 eV on V)", "program": "dft", "known_error": "In our tests on 74 crystals, none a known magnet or with a U, 83 quadrupole couplings lay typically 10% from the measured ones, but small ones can be far off, and in four salts with nearly degenerate d orbitals Fe's Mössbauer splittings were mostly 1.6 to 3 times too large."}, "notes": ["The gradients are for atoms at rest. Vzz is the tensor's principal value of largest size. A coupling is the size of eQVzz/h, for the isotope's tabulated quadrupole moment Q (Stone, IAEA, INDC(NDS)-0833, 2021).", "The gradients are those of the magnetic state, whose order, uneven filling of the orbitals or slight distortion can give a site a gradient or an asymmetry that the structure's symmetry forbids. Where it makes a site's atoms differ, the largest is given. An NQR line leaves out the hyperfine field of that order, which would split it.", "The remaining notes are on the crystal's structure and ground state.", "In our tests on five chlorides and bromides, the gap in r²SCAN with a U was up to 1.5 eV too narrow. We have tested no fluoride, whose gap may be several eV too narrow.", "r²SCAN+U can choose the wrong magnetic order, or give one to a crystal that really has none."], "structure": {"cell": {"a": 5.463, "c": 5.656}, "sites": [["Ba", "1a", 0, 0, 0], ["V", "2d", "1/3", "2/3", 0.5], ["F", "6k", 0.3648, 0, 0.2957]], "relaxed_in": "r²SCAN+U (U = 1 eV on V)", "starting_structure": "a calculated one from the Alexandria database"}, "values": {"sites": {"Ba": {"Vzz_1e21_V_per_m2": -9.31, "asymmetry": 0.0, "isotope": "137Ba", "quadrupole_coupling_size_MHz": 53.1, "highest_NQR_line_MHz": 26.6}, "V": {"Vzz_1e21_V_per_m2": 0.42, "asymmetry": 0.0, "Vzz_axis": "along c", "isotope": "51V", "quadrupole_coupling_size_MHz": 0.527, "highest_NQR_line_MHz": 0.113}, "F": {"Vzz_1e21_V_per_m2": -4.18, "asymmetry": 0.48}}}, "ground_state": {"method": "r²SCAN+U", "program": "dft", "energy_above_hull_meV_per_atom": 27, "magnetic_order": "antiferromagnetic"}, "notes_on_the_results": {"notes": ["By Löwdin's projections, V's d orbitals hold 3.50 electrons, and dxy + dx²−y² − (dxz + dyz)/2 − dz² is −0.02, with z along the axis of Vzz. These counts move charge from anions to cations, so they compare only between sites with like neighbours, and to about 0.03 electron. A positive imbalance makes Vzz more positive, but uneven p orbitals, which aren't counted, often outweigh it."]}, "run_times": {"this_property": ["r²SCAN+U single point with electric field gradients (9 atoms, 7×7×7 k-mesh, spin-polarised): 51 s on 4 vCPUs (AMD EPYC).", "r²SCAN+U single point (9 atoms, 7×7×7 k-mesh, spin-polarised): 44 s on 4 vCPUs (AMD EPYC).", "Together these used 6.3 vCPU-minutes."]}}